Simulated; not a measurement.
{"formula": "MgZn2Sb2", "space_group": "P-3m1", "property": "optical response and colour of a metal", "method": {"name": "r²SCAN", "program": "dft", "known_error": "In our tests on 21 metals, its reflectance near 633 nm missed the measured one by 4 percentage points in the median, but by 19 to 28 in copper, TiN and AuAl₂, and in an earlier test by 38 in VN."}, "notes": ["The spectrum is that of independent particles, without local fields or spin–orbit coupling. The free electrons' damping isn't calculated, but taken as 0.1 eV. The transitions between bands are smeared by 0.1 eV, and their lifetimes, which would smooth peaks and dips, are left out.", "A reflectance is a flat surface's at normal incidence, and the colour is that of its mirror reflection in daylight. They and ε are means over polarisations. The film is free-standing and has that mean ε, and the sunlight is AM1.5G. The sphere is far smaller than the wavelength, and a value for a range is a mean over photon energy.", "The lowest plasmon is taken as the first energy at which ε₁ rises through zero with an ε₂ under 2, or under 5 if that zero is sharp. The strongest peak of energy loss can lie far higher. Over 8 eV ε₁ often grazes zero, so the plasmon can be many eV wide, and another zero could have counted. Its energy hasn't been tested against measurement."], "structure": {"cell": {"a": 4.333, "c": 7.209}, "sites": [["Mg", "1a", 0, 0, 0], ["Zn", "2d", "1/3", "2/3", 0.3802], ["Sb", "2d", "1/3", "2/3", 0.762]], "relaxed_in": "r²SCAN", "starting_structure": "a calculated one from the Materials Project"}, "values": {"unscreened_plasma_energy_of_free_electrons_eV": 1.87, "least_unscreened_plasma_energy_over_polarisations_eV": 1.78, "polarisation_of_plasmon_and_onset": "none, as they are those of the mean ε", "lowest_plasmon_eV": 13.91, "interband_onset_eV": null, "reflectance_percent": {"450 nm": 56, "550 nm": 49, "633 nm": 47, "650 nm": 47}, "permittivity_at_633_nm": {"ε1": 24, "ε2": 13}, "interband_ε2": {"0.5 eV": 2.2, "0.75 eV": 1.7, "1 eV": 2.2, "1.25 eV": 3.3, "1.5 eV": 5.3, "2 eV": 14, "3 eV": 35, "5 eV": 8.0}, "colour_CIELAB": {"L*": 76, "a*": 1, "b*": -6, "C*": 7}, "sunlight_absorbed_by_an_opaque_piece_percent": 55, "daylight_through_a_10_nm_film_percent": 20, "width_of_hyperbolic_range_eV": 0.0, "absorption_of_a_small_sphere_in_water_um2_per_um3": {"400 to 700 nm": 5.3, "700 to 1350 nm": 1.1}, "mean_interband_ε2_from_800_to_2500_nm": 2.8}, "ground_state": {"method": "r²SCAN", "program": "dft", "energy_above_hull_meV_per_atom": 20, "magnetic_order": "none"}, "notes_on_the_results": {"notes": ["The free electrons' plasma energy is 1.87 eV (1.9 across c and 1.8 along c). The mean ε₁ first rises through zero at 0.44 eV, but with an ε₂ of 6.2 that is too damped to count as a plasmon. The lowest zero that is sharp, or has little loss, is the plasmon at 13.91 eV.", "Up to 8 eV, the mean ε₂ of the transitions between bands has a local peak of 35 at 2.9 eV. It is already over 1 at 0.3 eV, the lowest energy that is looked at, so no onset is given. A clear window, in which it stays under 1 just above the plasmon, is looked for only where the plasmon lies under 5 eV.", "At 633 nm, depending on the polarisation, it reflects 46% across c and 49% along c, a contrast of 2 points by the unrounded values.", "The absorption of a small sphere of it in water has no strong, clear peak between 0.5 and 5 eV, but rises to 51 μm² per μm³ by 5 eV. The sphere's plasmon needs ε₁ near −3.5 and a small ε₂."]}, "run_times": {"this_property": ["r²SCAN single point with independent-particle optics (5 atoms, 600 k-points, 67 bands, k·p interpolation between the k-points): 45 s on 4 vCPUs (AMD EPYC)."]}}